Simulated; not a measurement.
{"formula": "Cs3Na2CuAs2", "space_group": "P6_3/mmc", "property": "Bader charges", "method": {"name": "r²SCAN+rVV10, with Bader's analysis of the density", "program": "our DFT code", "known_error": "In our tests on over 100 crystals, our DFT code's and VASP's mean charges of an element differed by 0.01 e in the median, and by about 0.3 e at most, in perchlorates, where our DFT code's match a calculation with all the electrons."}, "notes": ["A Bader charge is not an oxidation state: in a salt it's usually smaller, and in an alloy it also counts how the atoms share the space.", "Our own script averages the atoms' charges, and gives any maximum of the density on a bond between two like atoms of a non-metal or metalloid to those atoms."], "caution": "The crystal's structure or ground state is in some doubt; see the notes after the results.", "structure": {"cell": {"a": 5.558, "c": 20.328}, "sites": [["Cs", "2c", "1/3", "2/3", 0.25], ["Cs", "4f", "1/3", "2/3", 0.0512], ["Na", "4e", 0, 0, 0.1524], ["Cu", "2d", "1/3", "2/3", 0.75], ["As", "4f", "1/3", "2/3", 0.6363]], "relaxed_in": "r²SCAN+rVV10", "starting_structure": "a calculated one, made by putting other elements into a structure from the Materials Project or the Crystallography Open Database and relaxing it with the learned potential PET-OMat"}, "values": {"mean_charges_e": {"Cs": 0.62, "Na": 0.78, "Cu": -0.19, "As": -1.62}, "mean_basin_volumes_Å3": {"Cs": 39.9, "Na": 13.3, "Cu": 24.1, "As": 49.6}}, "ground_state": {"method": "r²SCAN+rVV10", "program": "our DFT code", "energy_above_hull_meV_per_atom": 41, "magnetic_order": "none"}, "notes_on_the_results": {"notes": ["The remaining notes are on the crystal's structure and ground state.", "At its size, the gap in r²SCAN+rVV10 is typically 20 to 40% too narrow, by our tests, and can be under half the real one."]}, "run_times": {"this_property": ["Our DFT code, r²SCAN+rVV10 single point with Bader charges (16 atoms, 98 k-points): 35 s on 4 vCPUs (Intel Xeon)."]}}